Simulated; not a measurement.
{"formula": "Sr2Pt4GaSb3", "space_group": "P-4m2", "property": "relaxed structure and formation energy", "method": {"name": "r²SCAN", "program": "our DFT code", "known_error": "On compounds other than oxides and halides in our tests, it missed measured formation enthalpies by 0.06 eV per atom and volumes by 1.6% on average. Its competing phases and elements may have used any of our builds. Put on one zero, their energies agreed within 0.13 meV per atom in nine of ten, but about one magnetic run in fifty ended in another state."}, "notes": ["A learned potential took the relaxation's first steps, and DFT finished it. No distortion of lower symmetry was looked for, except any that an order of spins or orbitals brings, so the crystal may be unstable against one.", "The values with spin–orbit coupling rest on a further run, with no atom moved. All the others leave it out. In our tests on six compounds, our DFT code and VASP differed by 0.01 eV per atom on average in the coupling's effect on the formation energy.", "The hull is built from a list of measured and predicted phases of these elements, in the same method. Most of those were relaxed by a learned potential and then loosely by DFT, which in a few left the potential's cell as it was.", "In our tests the cohesive energies of 22 transition metals missed by 0.4 eV per atom on average, and a compound carries its elements' errors in proportion.", "The states at the Fermi level are averaged over about 0.1 eV.", "A label such as Pt1 counts that element's sites, in the structure's order.", "Our list of phases has no other structure of this formula, so none was compared."], "values": {"formation_energy_eV_per_atom": -0.879, "energy_above_hull_meV_per_atom": 28, "cohesive_energy_eV_per_atom": 4.56, "band_gap_eV": 0.0, "states_at_fermi_level_per_eV_per_atom": 0.49, "unenhanced_sommerfeld_coefficient_mJ_per_K2_per_mol_of_atoms": 1.15, "density_g_per_cm3": 10.32, "volume_Å3_per_atom": 22.37, "magnetic_order": "none", "formation_energy_with_spin_orbit_eV_per_atom": -0.85, "band_gap_with_spin_orbit_eV": 0.0, "states_at_fermi_level_with_spin_orbit_per_eV_per_atom": 0.47, "dimensions_of_bonding": 3, "is_polar": false, "nearest_neighbours_Å": {"Pt–Ga": 2.62, "Pt–Sb": 2.62, "Sr–Sb": 3.49}, "neighbours": {"Sr": "6 Sb (4 at 3.49 and 2 at 3.51 Å), 8 Pt (4 at 3.50 and 4 at 3.54 Å) and 2 Ga at 3.51 Å [1 more Sb at 4.01 Å]", "Pt1 and Pt2": "4 Sb at 2.68 Å, 4 Pt at 3.26 Å and 4 Sr at 3.50 Å", "Pt3": "2 Ga at 2.62 Å, 3 Sb (2 at 2.62 and 1 at 2.65 Å) and 4 Sr at 3.54 Å", "Ga": "4 Pt at 2.62 Å, 4 Sb at 3.26 Å and 4 Sr at 3.51 Å", "Sb1": "4 Pt at 2.62 Å, 4 Ga at 3.26 Å and 4 Sr at 3.51 Å", "Sb2": "5 Pt (1 at 2.65 and 4 at 2.68 Å) and 4 Sr at 3.49 Å [1 more Sr at 4.01 Å]"}, "lowest_mixture_of_other_formulas": [{"formula": "SrPtSb", "space_group": "I4_1md", "share_of_atoms": 0.346, "formation_energy_eV_per_atom": -1.09, "structure_is_from": "Alexandria"}, {"formula": "SrPt4Sb6", "space_group": "C2/c", "share_of_atoms": 0.339, "formation_energy_eV_per_atom": -0.691, "structure_is_by_analogy": true}, {"formula": "SrPt3Ga2", "space_group": "P6/mmm", "share_of_atoms": 0.3, "formation_energy_eV_per_atom": -0.947, "structure_is_by_analogy": true}, {"formula": "SrPt3", "space_group": "R-3m", "share_of_atoms": 0.015, "formation_energy_eV_per_atom": -0.782, "structure_is_from": "OQMD"}], "energy_above_that_mixture_meV_per_atom": 28}, "structure": {"cell": {"a": 4.604, "c": 10.556}, "sites": [["Sr", "2g", 0, 0.5, 0.2496], ["Pt", "1a", 0, 0, 0], ["Pt", "1b", 0.5, 0.5, 0], ["Pt", "2g", 0, 0.5, 0.6188], ["Ga", "1c", 0.5, 0.5, 0.5], ["Sb", "1d", 0, 0, 0.5], ["Sb", "2g", 0, 0.5, 0.8698]], "relaxed_in": "r²SCAN", "before_relaxation": {"source": "a calculated one from the Alexandria database", "space_group": "P-4m2", "cell": {"a": 4.637, "c": 10.646}, "sites": [["Sr", "2g", 0, 0.5, 0.2477], ["Pt", "1a", 0, 0, 0], ["Pt", "1b", 0.5, 0.5, 0], ["Pt", "2g", 0, 0.5, 0.6201], ["Ga", "1c", 0.5, 0.5, 0.5], ["Sb", "1d", 0, 0, 0.5], ["Sb", "2g", 0, 0.5, 0.8699]]}}, "notes_on_the_results": {"notes": ["The formation energy is relative to fcc Sr (ferromagnetic in r²SCAN, unlike the real metal; the moments lower that metal by about 8 meV per Sr atom), fcc Pt, α-Ga and rhombohedral Sb.", "No lower state came from starting with parallel or opposed spins."]}, "run_times": {"relaxation_and_ground_state": ["The learned potential PET-MAD, first guess at the structure, which DFT may not use (10 atoms): 16 s on 4 vCPUs (AMD EPYC).", "Our DFT code, r²SCAN single point, 8 runs: from 14 s (10 atoms, 144 k-points, light settings) to 48 s (20 atoms, 72 k-points, spin-polarised, light settings) on 4 vCPUs (AMD EPYC), summing to 3.1 min.", "Our DFT code, r²SCAN single point, 2 runs (20 atoms, 72 k-points, spin-polarised, light settings): 22 to 65 s each on 16 vCPUs.", "Our DFT code, r²SCAN relaxation (10 atoms, 192 k-points, 5 steps): 14 s on 16 vCPUs (AMD EPYC).", "Our DFT code, r²SCAN single point with band energies (10 atoms, 196 k-points, bands at 121 k-points): 14 s on 16 vCPUs (AMD EPYC).", "Our DFT code, r²SCAN single point with density of states (10 atoms, 147 k-points, 1,176-point k-mesh for the density of states): 18 s on 16 vCPUs (AMD EPYC).", "Our DFT code, r²SCAN+SOC single point with density of states (10 atoms, 147 k-points, 1,176-point k-mesh for the density of states): 63 s on 16 vCPUs (AMD EPYC).", "Together these used 66 vCPU-minutes."]}}